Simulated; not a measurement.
{"formula": "Ni2InTe3", "space_group": "P-3m1", "property": "Bader charges", "method": {"name": "r²SCAN+rVV10, with Bader's analysis of the density", "program": "our DFT code", "known_error": "In our tests on over 100 crystals, our DFT code's and VASP's mean charges of an element differed by 0.01 e in the median, and by about 0.3 e at most, in perchlorates, where our DFT code's match a calculation with all the electrons."}, "notes": ["Sites are numbered by element in the order of the structure's list, and are given only where an element's atoms differ by 0.05 e or more.", "A Bader charge is not an oxidation state: in a salt it's usually smaller, and in an alloy it also counts how the atoms share the space.", "Our own script averages the atoms' charges, and gives any maximum of the density on a bond between two like atoms of a non-metal or metalloid to those atoms.", "Electrons between the atoms, as in an electride, count as an atom's unless the density has a maximum there.", "The values leave out spin–orbit coupling."], "structure": {"cell": {"a": 7.605, "c": 5.376}, "sites": [["Ni", "1a", 0, 0, 0], ["Ni", "3e", 0.5, 0, 0], ["In", "2d", "1/3", "2/3", 0.2942], ["Te", "6i", 0.1711, 0.8289, 0.7635]], "relaxed_in": "r²SCAN+rVV10", "starting_structure": "a calculated one from the Alexandria database"}, "values": {"mean_charges_e": {"Ni": -0.05, "In": 0.55, "Te": -0.15}, "charges_of_unlike_sites_e": {"Ni1": 0.1, "Ni2": -0.1}, "mean_basin_volumes_Å3": {"Ni": 13.5, "In": 22.6, "Te": 28.4}}, "ground_state": {"method": "r²SCAN+rVV10", "program": "our DFT code", "energy_above_hull_meV_per_atom": 16, "magnetic_order": "none"}, "run_times": {"this_property": ["Our DFT code, r²SCAN+rVV10 single point with Bader charges (12 atoms, 432 k-points): 16 s on 16 vCPUs (AMD EPYC)."]}}